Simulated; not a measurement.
{"formula": "Ca6Pb2N", "space_group": "Fm-3m", "property": "electric field gradients and quadrupole couplings", "method": {"name": "r²SCAN", "program": "dft", "known_error": "In our tests on 74 crystals, none a known magnet or with a U, 83 quadrupole couplings lay typically 10% from the measured ones, but small ones can be far off, and in four salts with nearly degenerate d orbitals Fe's Mössbauer splittings were mostly 1.6 to 3 times too large."}, "notes": ["The gradients are for atoms at rest. Vzz is the tensor's principal value of largest size. A coupling is the size of eQVzz/h, for the isotope's tabulated quadrupole moment Q (Stone, IAEA, INDC(NDS)-0833, 2021).", "Spin–orbit coupling is left out, which can move the gradients at and beside Pb. In our tests it moved some heavy elements' by next to nothing, and Bi's in Bi₂Se₃ by over half.", "The gradients are those of the magnetic state, whose order, uneven filling of the orbitals or slight distortion can give a site a gradient or an asymmetry that the structure's symmetry forbids. Where it makes a site's atoms differ, the largest is given. An NQR line leaves out the hyperfine field of that order, which would split it.", "The remaining notes are on the crystal's structure and ground state.", "r²SCAN can give a metal moments that are too large, or that the real one lacks, and can choose the wrong order."], "values": {"sites": {"Ca": {"Vzz_1e21_V_per_m2": -2.75, "asymmetry": 0.0, "Vzz_axis": "along ⟨100⟩ (towards a neighbouring N)", "isotope": "43Ca", "quadrupole_coupling_size_MHz": 2.72, "highest_NQR_line_MHz": 0.582}, "Pb": {"Vzz_1e21_V_per_m2": 0.0}, "N": {"Vzz_1e21_V_per_m2": 0.0}}}, "structure": {"cell": {"a": 9.96}, "sites": [["Ca", "24e", 0.2378, 0, 0], ["Pb", "8c", 0.25, 0.25, 0.25], ["N", "4a", 0, 0, 0]], "relaxed_in": "r²SCAN", "starting_structure": "a calculated one from the Alexandria database"}, "ground_state": {"method": "r²SCAN", "program": "dft", "energy_above_hull_meV_per_atom": 0, "magnetic_order": "ferromagnetic"}, "notes_on_the_results": {"notes": ["Among the atoms of Ca, Vzz lies along 3 different directions."]}, "run_times": {"this_property": ["r²SCAN single point with electric field gradients (9 atoms, 12×12×12 k-mesh, spin-polarised): 31 s on 16 vCPUs (Intel Xeon).", "r²SCAN single point with electric field gradients (9 atoms, 9×9×9 k-mesh, spin-polarised): 58 s on 4 vCPUs (Intel Xeon).", "Together these used 12 vCPU-minutes."]}}